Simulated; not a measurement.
{"formula": "C8H12CuN4O6V2", "space_group": "P2_1/c", "property": "refractive index and optical absorption", "method": {"name": "r²SCAN+rVV10 by independent particles, moved to HSE06's gap, without excitons, local fields, phonons or spin–orbit coupling", "program": "dft", "known_error": "We have no test on magnets, and in our tests on 54 other crystals with direct gaps over 1.2 eV, it missed the refractive index measured below the gap by 3% on average."}, "notes": ["In a magnet one shift for all transitions is crude, and those within an ion's own shell, which colour many such crystals, are missing. Local fields would lower the index and the absorption most for light polarised perpendicular to its layers. In our tests on four layered semiconductors, that index less the one within the layers was 0.2 to 0.6 too high, so a large birefringence may be half the real one, and a small one many times too small or of the wrong sign.", "The onsets share the error of HSE06's gap. In our tests on nine magnetic oxides of copper, HSE06's gap was always wider than the measured one, by 1.4 eV on average.", "Coordinates of k are in the reciprocal axes of the conventional cell.", "The remaining notes are on the crystal's structure and ground state.", "r²SCAN binds monovalent Cu in oxides too weakly against divalent Cu and the metal, by about 0.1 eV for each Cu atom in our test against measurement. So it makes Cu₂O unstable against CuO and Cu, though the real one is stable.", "Without a U, the gap in r²SCAN+rVV10 of a compound with moments on an open d shell can be several times too narrow.", "r²SCAN+rVV10 can choose the wrong magnetic order, or give one to a crystal that really has none."], "caution": "Some of these results are doubtful; see the notes after them.", "structure": {"cell": {"a": 9.367, "b": 5.271, "c": 15.109, "beta": 120.1}, "sites": [["Cu", "2a", 0, 0, 0], ["V", "4e", 0.3782, 0.0462, 0.2251], ["C", "4e", 0.0401, 0.6437, 0.8544], ["C", "4e", 0.0471, 0.5554, 0.1384], ["C", "4e", 0.2063, 0.0979, 0.4838], ["C", "4e", 0.3393, 0.7271, 0.4524], ["O", "4e", 0.2236, 0.5223, 0.6073], ["O", "4e", 0.311, 0.1722, 0.2944], ["O", "4e", 0.4864, 0.7384, 0.7884], ["N", "4e", 0.0579, 0.2057, 0.4428], ["N", "4e", 0.1999, 0.6128, 0.9324], ["H", "4e", -0.0025, 0.2005, 0.1988], ["H", "4e", 0.1768, 0.595, 0.1848], ["H", "4e", 0.2981, 0.5307, 0.4366], ["H", "4e", 0.3173, 0.1644, 0.5499], ["H", "4e", 0.3869, 0.7176, 0.9026], ["H", "4e", 0.4349, 0.7466, 0.5324]], "relaxed_in": "r²SCAN+rVV10", "starting_structure": "a measured one from the Crystallography Open Database"}, "values": {"refractive_index_at_long_wavelengths": 1.84, "electronic_permittivity": 3.4, "refractive_index_at_589_nm": 1.89, "refractive_index_at_589_nm_by_polarisation": {"at 24° from c": 1.82, "along b": 1.86, "at 54° from a": 1.99}, "birefringence_at_long_wavelengths": 0.142, "birefringence_at_589_nm": 0.163, "abbe_number": 24, "onset_of_direct_absorption_at_1_per_μm_eV": 3.93, "onset_above_band_gap_eV": 0.84, "onset_of_direct_absorption_at_10_per_μm_eV": 4.43, "direct_absorption_at_589_nm_per_μm": 0, "efficiency_of_an_ideal_solar_cell_0.5_μm_thick_by_direct_absorption_percent": 1.0}, "ground_state": {"method": "r²SCAN+rVV10", "program": "dft", "energy_above_hull_meV_per_atom": 177, "magnetic_order": "ferromagnetic", "kind_of_order_is_decided_in_this_method": false}, "notes_on_the_results": {"notes": ["Every transition is moved up by 1.23 eV, which makes the least direct gap 3.11 eV, as in HSE06. That is also its band gap, to within 0.02 eV.", "The transition across r²SCAN+rVV10's least direct gap, at the zone-boundary point k = (0.5, 0, 0), is forbidden or nearly so: its Kane energy 2|p|²/m is under 0.01 eV. The first transition at that point whose mean Kane energy is 1 eV or more lies 2.00 eV higher.", "Direct absorption that is under 1 per μm, but can still matter in a thick piece, begins at the least direct gap of 3.11 eV.", "Some polarisation reaches 1 per μm at 3.29 eV, but from 3.35 to 3.90 eV none does, and only at 4.32 eV do they all. The first polarisation lies at 18° from a and the last at 20° from a, 38° apart. In between, the strongest absorption falls back to 0.45 per μm, at 3.84 eV.", "Up to 10 eV, the mean ε₂, smoothed by 0.1 eV, has peaks of 4.2 at 6.3 eV, 4.8 at 7.1 eV and 2.6 at 9.6 eV.", "Sunlight (AM1.5G) offers 1.4 mA/cm² above the band gap of 3.10 eV, of which a film 500 nm thick on a mirror, with no reflection at its front, absorbs 0.4. With only the radiative loss of a perfect absorber with that gap, a film's efficiency would be 1.0%.", "A weaker band lies below the main absorption, and the onset at 1 per μm may be either's.", "The remaining notes are on the crystal's structure and ground state.", "The magnetic order is undecided, since the lowest states are too close to rank with confidence.", "The gap depends on the order: in r²SCAN+rVV10 and on the same k-points, another state, with opposed spins and no net moment, has a gap that is 0.06 eV wider."]}, "run_times": {"this_property": ["HSE06 single point with band energies (66 atoms, 12 k-points, bands at 6 k-points, spin-polarised): 63 s on 32 vCPUs (AMD EPYC).", "r²SCAN+rVV10 single point with independent-particle optics (66 atoms, 72 k-points, 324 bands, k·p interpolation between the k-points, spin-polarised): 3.0 min on 16 vCPUs (AMD EPYC).", "r²SCAN+rVV10 single point with independent-particle optics (66 atoms, 72 k-points, 1 k-point for the optics, 105 empty bands, spin-polarised): 2.2 min on 16 vCPUs (AMD EPYC).", "Together these used 2.0 vCPU-hours."]}}